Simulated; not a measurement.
{"formula": "Cu2In", "space_group": "Fd-3m", "property": "orbital make-up of the electronic states", "method": {"name": "r²SCAN, with Löwdin's projections of the states", "program": "our DFT code", "known_error": "In our tests on 61 crystals, our DFT code and VASP agreed within 0.05 eV on a centre and 1 point on a share nine times in ten, but another choice of orbitals often changes a share by 10 to 60% of itself, and typically moves a centre by 0.1 eV, or by 0.3 for an early metal's d and 0.7 for a metal's p."}, "notes": ["Our DFT code projects the states on free atoms' orbitals, made orthogonal by Löwdin's method, and our own script averages over energy, so counts and shares are approximate.", "A shell's centre is the mean energy of the middle 80% of its filled states, over all its element's atoms, and its marks are the means around their 10% and 90% points. Its count includes its share of the bonds, so a formally empty shell has one too.", "Energies are from the Fermi level, and states are counted down to −12 eV, or −17 for In 5s and In 5p. A shell may have gaps between its marks, so its centre is a mean and needn't be a level. Weight in a distant band can pull a mark far out, and the centre too.", "Densities of states are of both spins, and are converged to about 5%, except beside narrow peaks and in dips. Those at the Fermi level are averaged over about 0.1 eV, so beside a steep edge they take in its tail.", "The rest of the states lies in shells that aren't named, such as most elements' outer s, or in no orbital, as between the atoms. Most metals' empty p shells aren't projected on, so their neighbours' counts and shares take in part of that weight.", "These states are calculated without spin–orbit coupling, which would split In 5p."], "values": {"filled_shells": {"Cu 3d": {"electrons_per_atom": 9.8, "centre_eV": -3.01, "lower_mark_eV": -4.3, "upper_mark_eV": -1.9}, "In 5s": {"electrons_per_atom": 1.2, "centre_eV": -5.91, "lower_mark_eV": -9.4, "upper_mark_eV": -1.2}, "In 5p": {"electrons_per_atom": 2.5, "centre_eV": -3.96, "lower_mark_eV": -7.9, "upper_mark_eV": -0.5}}, "states_at_the_fermi_level_per_eV_per_atom": 0.22, "mean_states_per_eV_per_atom_in_ranges_from_the_fermi_level": {"−1.5 to 0 eV": 0.41, "−0.3 to 0 eV": 0.31, "0 to 0.3 eV": 0.16, "0 to 1.5 eV": 0.2}, "shares_at_the_fermi_level_percent": {"In 5p": 44, "Cu 3d": 25, "In 5s": 8, "the rest": 23}, "states_at_the_fermi_level_per_eV_per_atom_of_its_element": {"Cu 3d": 0.081, "In 5s": 0.053, "In 5p": 0.29}}, "structure": {"origin_choice": 2, "cell": {"a": 7.051}, "sites": [["Cu", "16c", 0, 0, 0], ["In", "8b", 0.375, 0.375, 0.375]], "relaxed_in": "r²SCAN", "starting_structure": "a calculated one from the Alexandria database"}, "ground_state": {"method": "r²SCAN", "program": "our DFT code", "energy_above_hull_meV_per_atom": 3, "magnetic_order": "none"}, "notes_on_the_results": {"notes": ["Within 1.5 eV of the Fermi level the density of states, per eV and atom and averaged over about 0.1 eV, is highest (0.73) at the lower end of that range. Within 1.5 eV of the Fermi level it is lowest (0.12) at +0.35 eV."]}, "run_times": {"this_property": ["Our DFT code, r²SCAN single point with density of states (6 atoms, 9×9×9 k-mesh, 16×16×16 k-mesh for the density of states): 17 s on 4 vCPUs (AMD EPYC)."]}}